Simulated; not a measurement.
{"formula": "SrHg2", "space_group": "P6/mmm", "property": "optical response and colour of a metal", "method": {"name": "r²SCAN", "program": "dft", "known_error": "In our tests on 21 metals, its reflectance near 633 nm missed the measured one by 4 percentage points in the median, but by 19 to 28 in copper, TiN and AuAl₂, and in an earlier test by 38 in VN."}, "notes": ["The spectrum is that of independent particles, without local fields or spin–orbit coupling. The free electrons' damping isn't calculated, but taken as 0.1 eV. The transitions between bands are smeared by 0.1 eV, and their lifetimes, which would smooth peaks and dips, are left out.", "The lowest plasmon is taken as the first energy at which ε₁ rises through zero with an ε₂ under 2, or under 5 if that zero is sharp. The strongest peak of energy loss can lie far higher."], "values": {"unscreened_plasma_energy_of_free_electrons_eV": 4.63, "least_unscreened_plasma_energy_over_polarisations_eV": 4.47, "polarisation_of_plasmon_and_onset": "along c", "lowest_plasmon_eV": 2.34, "interband_onset_eV": null, "width_of_clear_window_above_plasmon_eV": 0.0, "reflectance_percent": {"450 nm": 48, "550 nm": 56, "633 nm": 67, "650 nm": 68}, "permittivity_at_633_nm": {"ε1": -9.3, "ε2": 14}, "dip_in_reflectance": {"wavelength_nm": 410, "reflectance_percent": 30}, "interband_ε2": {"0.5 eV": 52, "0.75 eV": 25, "1 eV": 22, "1.25 eV": 21, "1.5 eV": 21, "2 eV": 13, "3 eV": 5.6, "5 eV": 3.6}, "plasmonic_quality_−ε1/ε2_at_633_nm": 0.68, "colour_CIELAB": {"L*": 80, "a*": 6, "b*": 11, "C*": 12}, "sunlight_absorbed_by_an_opaque_piece_percent": 36, "daylight_through_a_10_nm_film_percent": 48, "width_of_hyperbolic_range_eV": 0.0, "absorption_of_a_small_sphere_in_water_um2_per_um3": {"400 to 700 nm": 30, "700 to 1350 nm": 6.0}, "mean_interband_ε2_from_800_to_2500_nm": 26}, "structure": {"cell": {"a": 5.035, "c": 3.911}, "sites": [["Sr", "1a", 0, 0, 0], ["Hg", "2d", "1/3", "2/3", 0.5]], "relaxed_in": "r²SCAN", "starting_structure": "a calculated one from the Materials Project"}, "ground_state": {"method": "r²SCAN", "program": "dft", "energy_above_hull_meV_per_atom": 0, "magnetic_order": "none"}, "notes_on_the_results": {"notes": ["A reflectance is a flat surface's at normal incidence, and the colour is that of its mirror reflection in daylight. They and ε are means over polarisations. The film is free-standing, and the sunlight is AM1.5G. The sphere is far smaller than the wavelength, and a value for a range is a mean over photon energy. The dip is the lowest clear local minimum from 390 to 750 nm, and its place is only rough.", "The crystal is so anisotropic that the film is calculated from the whole tensor of ε, and not from its mean. The film's value is the daylight that passes through flat grains which are much wider than the wavelength, averaged over all their orientations, for unpolarised light that falls face on. A single crystal 10 nm thick would pass 26 to 54%, depending on its orientation. A film whose grains are far smaller than its thickness would pass 41%, by Bruggeman's effective medium. We haven't tested either model of the grains against a measured film, and grains of a size between them can give a value outside both.", "The free electrons' plasma energy is 4.63 eV (4.5 across c and 4.9 along c). The plasmon is given for light polarised along c, since no other principal axis has a lower one. With the transitions between bands, the lowest plasmon lies at 2.34 eV, where that polarisation's ε₁ rises through zero and ε₂, with the free electrons' part, is 1.5. By axis, the lowest plasmons are: none under 8 eV (a zero at 3.02 eV is too damped) across c and 2.34 eV along c.", "Up to 8 eV, the mean ε₂ of the transitions between bands has local peaks of 54 at 0.4 eV and 8.4 at 3.6 eV. For light polarised along c, the ε₂ of the transitions between bands is already over 1 at 0.3 eV, the lowest energy that is looked at, so no onset is given. It is over 1 at the plasmon, so no clear window, in which it would stay under 1, opens there.", "Between 0.5 and 5 eV, a small sphere of it in water absorbs with its most prominent peak at 2.02 eV, where its cross-section for each volume is 42 μm² per μm³ and ε is −3.2 + 2.0i for the polarisation that absorbs most. By 5 eV that cross-section has risen further, to 127. The sphere's plasmon needs ε₁ near −3.5 and a small ε₂.", "From 6.32 eV to 7.73 eV, ε₁ is negative for one polarisation and positive for another, and that is the widest of several such stretches. But to count as hyperbolic it has to be larger in size than ε₂ in both, and no such range is 0.05 eV wide. Within that stretch it comes nearest at 6.85 eV, where ε is −0.39 + 1.2i across c and 0.60 + 2.0i along c."]}, "run_times": {"this_property": ["r²SCAN single point with independent-particle optics (3 atoms, 891 k-points, 30 empty bands): 5.1 min on 4 vCPUs (AMD EPYC)."]}}